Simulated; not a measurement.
{"formula": "C15H15F2NO3", "space_group": "P-1", "property": "band gap", "method": {"name": "HSE06, without phonons or spin–orbit coupling, but for the values that name the coupling", "program": "dft", "known_error": ""}, "notes": ["Coordinates of k are in the reciprocal axes of the conventional cell."], "structure": {"cell": {"a": 8.218, "b": 8.925, "c": 9.886, "alpha": 69.04, "beta": 73.43, "gamma": 84.43}, "sites": [["C", "2i", 0.027, 0.1448, 0.2984], ["C", "2i", 0.031, 0.4111, 0.2676], ["C", "2i", 0.0489, 0.1248, 0.6493], ["C", "2i", 0.0779, -0.0099, 0.3064], ["C", "2i", 0.1438, 0.8122, 0.6679], ["C", "2i", 0.1563, 0.6361, 0.6918], ["C", "2i", 0.2172, 0.0805, 0.614], ["C", "2i", 0.2202, 0.8671, 1.0091], ["C", "2i", 0.2274, 0.5473, 0.8305], ["C", "2i", 0.2289, 0.3697, 0.8734], ["C", "2i", 0.2607, 0.5975, 0.5539], ["C", "2i", 0.2698, 0.9256, 0.6221], ["C", "2i", 0.3111, 0.2778, 0.2294], ["C", "2i", 0.3662, 0.2842, 0.8388], ["C", "2i", 0.3747, 0.1081, 0.8767], ["H", "2i", 0.0175, 0.2472, 0.6446], ["H", "2i", 0.0876, 0.8351, 0.0629], ["H", "2i", 0.112, 0.303, 0.9357], ["H", "2i", 0.1512, 0.5806, 0.9261], ["H", "2i", 0.2109, 0.9585, 0.2783], ["H", "2i", 0.2149, 0.6636, 0.4557], ["H", "2i", 0.2537, 0.4696, 0.574], ["H", "2i", 0.2945, 0.8165, 0.0901], ["H", "2i", 0.2694, 0.8273, 0.9131], ["H", "2i", 0.3502, 0.1726, 0.3113], ["H", "2i", 0.3485, 0.3873, 0.2379], ["H", "2i", 0.3718, 0.2726, 0.1175], ["H", "2i", 0.356, 0.593, 0.8019], ["H", "2i", 0.3934, 0.6306, 0.5281], ["H", "2i", 0.4035, 0.8967, 0.5933], ["O", "2i", 0.0857, 0.5433, 0.2436], ["O", "2i", 0.225, 0.0397, 0.9592], ["O", "2i", 0.4978, 0.9627, 0.1638], ["N", "2i", 0.1285, 0.2792, 0.26], ["F", "2i", 0.3388, 0.1946, 0.569], ["F", "2i", 0.4823, 0.6438, 0.239]], "relaxed_in": "r²SCAN+rVV10", "starting_structure": "a measured one from the Crystallography Open Database"}, "values": {"band_gap_eV": 3.76, "gap_type": "indirect, but nearly direct", "valence_top_at": "zone-boundary point k = (0.5, 0, 0.5)", "conduction_bottom_at": "zone-boundary point k = (0.5, −0.5, 0)", "least_direct_gap_eV": 3.78, "least_direct_gap_at": "zone-boundary point k = (0.5, 0.5, 0.5)", "band_gap_with_spin_orbit_eV": 3.76}, "ground_state": {"method": "r²SCAN+rVV10", "program": "dft", "energy_above_hull_meV_per_atom": 243, "band_gap_eV": 2.88, "magnetic_order": "none"}, "notes_on_the_results": {"notes": ["Spin–orbit coupling doesn't change the gap in r²SCAN on this structure, and so is taken not to change HSE06's.", "The remaining notes are on the crystal's structure and ground state.", "Its volume ends 9% smaller than in the measured structure from which it began. The calculation leaves out thermal and zero-point expansion."]}, "run_times": {"this_property": ["HSE06 single point with band energies (72 atoms, 18 k-points, bands at 7 k-points): 72 s on 32 vCPUs (Intel Xeon).", "r²SCAN single point, 2 runs (72 atoms): 11 s (18 k-points) and 37 s (72 k-points) on 16 vCPUs (Intel Xeon).", "r²SCAN single point with band energies, 3 runs (72 atoms, 18 k-points): from 20 s (bands at 15 k-points) to 54 s (bands at 66 k-points) on 16 vCPUs (Intel Xeon), summing to 1.9 min.", "r²SCAN+SOC single point with band energies (72 atoms, 18 k-points, with a search for the band edges over many further k-points): 54 s on 16 vCPUs (Intel Xeon).", "Together these used 97 vCPU-minutes.", "Of these, the runs added for a study of the band edges with spin–orbit coupling (methods run: r²SCAN, r²SCAN+SOC) used 58 vCPU-minutes.", "A calculation may also rest on runs that weren't added for it."]}}